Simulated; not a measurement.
{"formula": "PuNiAs", "space_group": "P6_3/mmc", "property": "band gap", "method": {"name": "HSE06, without phonons or spin–orbit coupling", "program": "dft", "known_error": "In our tests HSE06 closed several narrow gaps, of up to 0.3 eV, and an optical one of 0.75 eV. A zero can also be false where the real crystal has a lower symmetry."}, "notes": ["The run keeps the crystal's symmetry, so it could miss a gap that needs orbitals or charges to order.", "The remaining notes are on the crystal's structure and ground state.", "A partly filled 5f shell has several states in r²SCAN, and a calculation can end in one that is up to 0.1 eV per atom above the lowest, with another gap and another ranking of the magnetic orders. In our tests, r²SCAN's volumes for metals with moments on plutonium ran from 6% too small to 10% too large.", "The ground state's moments on plutonium are the spins alone, without the orbital moments that spin–orbit coupling brings. The real moments on plutonium, and their order, may be quite different, and in many such metals they vanish.", "DFT can miss strong correlation in the 5f bands of plutonium, so the real states at the Fermi level may be quite different.", "r²SCAN can give a metal moments that are too large, or that the real one lacks, and can choose the wrong order."], "caution": "The crystal's structure or ground state is in some doubt; see the notes after the results.", "structure": {"cell": {"a": 4.081, "c": 7.823}, "sites": [["Pu", "2a", 0, 0, 0], ["Ni", "2c", "1/3", "2/3", 0.25], ["As", "2d", "1/3", "2/3", 0.75]], "relaxed_in": "r²SCAN", "starting_structure": "a calculated one from the Open Quantum Materials Database"}, "values": {"band_gap_eV": 0.0}, "ground_state": {"method": "r²SCAN", "program": "dft", "energy_above_hull_meV_per_atom": 0, "band_gap_eV": 0.0, "band_gap_with_spin_orbit_eV": 0.0, "magnetic_order": "ferrimagnetic"}, "notes_on_the_results": {"notes": ["Neither spin has a gap at the Fermi level in HSE06.", "The remaining notes are on the crystal's structure and ground state.", "Learned potentials relaxed some other structures of this formula and put them higher, and DFT didn't calculate them, so one may still be lower.", "Spin–orbit coupling takes the ground state's density of states at the Fermi level from 0.36 to 1.75 per eV per atom. So large a change may come from a sharp peak, and is then unreliable."]}, "run_times": {"this_property": ["HSE06 single point with band energies (6 atoms, 196 k-points, bands at 12 k-points, spin-polarised): 8.0 min on 16 vCPUs (Intel Xeon).", "PBEsol+U single point, 3 runs (6 atoms, 32 k-points, spin-polarised): 7 to 8 s each on 4 vCPUs (Intel Xeon), summing to 23 s.", "PBEsol+U search for the lowest filling of the orbitals (6 atoms, 32 k-points, spin-polarised, light settings): 2.5 min on 4 vCPUs (Intel Xeon).", "HSE06 single point with band energies, with its SCF unconverged, 6 runs (6 atoms, 196 k-points, bands at 12 k-points, spin-polarised): 78 s to 3.3 min each on 16 vCPUs, summing to 16 min.", "Together these used 6.5 vCPU-hours."]}}